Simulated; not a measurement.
{"formula": "ZnSnO2", "space_group": "C2/m", "property": "Seebeck coefficient against doping and temperature", "of": {"carriers": "electrons"}, "method": {"name": "Boltzmann equation at a constant relaxation time, on HSE06's bands with spin–orbit coupling, as our own script fitted them to its levels and r²SCAN's", "program": "The DFT code and BoltzTraP2 26.3.1", "known_error": "In our only tests with gaps over 1 eV in r²SCAN, on three oxides and TiCoSb, whose gaps reach 2.2 eV, it fell short of all 14 measured coefficients, typically by a third. Our checks add no k-points between the lines that a note describes, so a value can occasionally be off by several times what they show, above all where many bands cross near an edge, as in a supercell."}, "notes": ["Each mass is that of one parabolic band with as many electrons and the same conductivity or Seebeck coefficient.", "The values without an axis are for grains of all orientations side by side. In so low a symmetry the axes are the conductivity's principal ones, which are found anew at each doping and temperature.", "While one sign of carrier conducts, the coefficient depends on how the relaxation time changes with energy, and not on its length. The second set of values has scattering in proportion to the density of states, which in doped crystals missed measurements by more, nearly always falling short, and sometimes had the wrong sign.", "The highest power factor is sought among the dopings of 10¹⁷ to 10²¹ per cm³ that give the coefficient the carriers' own sign, and leave the Fermi level within 0.5 eV of the gap.", "Doping only moves the Fermi level in the static crystal's bands, which is crude at 10²¹ per cm³. Phonon drag and polarons are left out, and whether the crystal can be so doped or so heated isn't calculated.", "The remaining notes are on the crystal's structure and ground state.", "The gap of an oxide of Zn, Cd, In or tetravalent Sn in r²SCAN is often half the real one."], "caution": "The crystal's structure or ground state is in some doubt; see the notes after the results.", "values": {"net_doping_per_cm3": [1e+18, 1e+19, 1e+20, 1e+21], "seebeck_coefficient_microvolt_per_K": {"300 K": [-473, -277, -105, -26], "600 K": [-560, -363, -176, -54], "900 K": [-617, -419, -229, -88]}, "seebeck_coefficient_with_scattering_by_density_of_states_microvolt_per_K": {"300 K": [-429, -234, -65, -10], "600 K": [-506, -309, -122, -8], "900 K": [-555, -357, -165, -19]}, "seebeck_coefficient_by_axis_microvolt_per_K": {"best conducting": {"300 K": [-473, -278, -106, -16], "600 K": [-560, -362, -175, -80], "900 K": [-611, -413, -221, -117]}, "second": {"300 K": [-468, -272, -113, -42], "600 K": [-576, -379, -195, -35], "900 K": [-644, -447, -258, -62]}, "third": {"300 K": [-478, -282, -96, -7], "600 K": [-543, -345, -154, -31], "900 K": [-591, -393, -200, -70]}}, "conductivity_over_relaxation_time_1e18_per_ohm_m_s": {"300 K": [0.052, 0.52, 4.9, 27], "600 K": [0.046, 0.46, 4.3, 26], "900 K": [0.039, 0.39, 3.7, 24]}, "conductivity_over_relaxation_time_by_axis_1e18_per_ohm_m_s": {"best conducting": {"300 K": [0.069, 0.69, 6.5, 35], "600 K": [0.062, 0.61, 5.7, 34], "900 K": [0.052, 0.51, 4.8, 33]}, "second": {"300 K": [0.044, 0.43, 4.2, 35], "600 K": [0.041, 0.41, 4.0, 32], "900 K": [0.038, 0.38, 3.7, 29]}, "third": {"300 K": [0.043, 0.43, 3.9, 12], "600 K": [0.036, 0.35, 3.1, 12], "900 K": [0.027, 0.27, 2.4, 12]}}, "fermi_level_above_the_conduction_band_bottom_eV": {"300 K": [-0.08, -0.02, 0.08, 0.32], "600 K": [-0.21, -0.09, 0.05, 0.31], "900 K": [-0.38, -0.2, 0.0, 0.29]}, "conductivity_mass_in_electron_masses": {"300 K": [0.55, 0.55, 0.58, 1.0], "600 K": [0.61, 0.62, 0.66, 1.1], "900 K": [0.72, 0.73, 0.77, 1.2]}, "seebeck_mass_in_electron_masses": {"300 K": [0.85, 0.85, 0.82, 0.86], "600 K": [0.84, 0.84, 0.84, 0.92], "900 K": [0.87, 0.87, 0.88, 1.0]}, "highest_power_factor_over_relaxation_time_1e10_W_per_m_K2_s": {"300 K": 5.8, "600 K": 13, "900 K": 22}, "doping_at_that_power_factor_per_cm3": {"300 K": 5e+19, "600 K": 1e+20, "900 K": 3e+20}, "seebeck_coefficient_at_that_power_factor_microvolt_per_K": {"300 K": -148, "600 K": -154, "900 K": -154}, "gap_of_these_bands_eV": 2.39}, "structure": {"cell": {"a": 16.065, "b": 3.383, "c": 11.895, "beta": 130.9}, "sites": [["Zn", "4i", 0.0848, 0, 0.1935], ["Zn", "4i", 0.1843, 0, 0.5887], ["Sn", "4i", 0.3209, 0, 0.9442], ["Sn", "4i", 0.4839, 0, 0.3318], ["O", "4i", 0.0752, 0, 0.976], ["O", "4i", 0.0879, 0, 0.3661], ["O", "4i", 0.3351, 0, 0.7736], ["O", "4i", 0.392, 0, 0.4347]], "relaxed_in": "r²SCAN", "starting_structure": "a calculated one from the Alexandria database"}, "ground_state": {"method": "r²SCAN", "program": "dft", "energy_above_hull_meV_per_atom": 128, "magnetic_order": "none"}, "notes_on_the_results": {"notes": ["The bands are r²SCAN's, corrected by a fit to HSE06's own levels at 41 k-points. Near the edges the fit misses a point that is left out of it by about 4 meV, on average.", "The bands have a gap of 2.39 eV, against a gap of 1.93 eV in r²SCAN with spin–orbit coupling.", "Within 0.3 eV of their bottom, the conduction bands have minima at a point near k = (0.71, 0, −0.06) (2 valleys). Here k is in the reciprocal axes of the conventional cell. Valleys with a barrier of under 15 meV between them count as one. Where two bands cross, the interpolation can make the crossing look like a valley.", "The sums count the calculated bands' states within 1.2 eV of the band edges, with BoltzTraP2's limit on the Fermi function's argument (fd._FD_XMAX) set to 60. For the second set, our script finds the mean squared velocity at each energy in bins of 0.005 meV, on up to eight randomly shifted k-meshes.", "BoltzTraP2 interpolated the bands from 1,570 k-points that symmetry leaves distinct, and misses further points near the edges by about 1 meV. The crystal's lattice planes lie up to 9.0 Å apart, so each k-point near a band edge was put on a line of 16 across the zone, at right angles to those planes. As a check, the sums were repeated with lines of half as many, and with a Fourier series that is smoother from one line to the next, each time with other random shifts. That changes the given tables of Seebeck coefficients and conductivities by 1% or less, with a coefficient's size taken as at least 86 μV/K and at most 500.", "The remaining notes are on the crystal's structure and ground state.", "The crystal's relaxation began in space group P-1 with 16 atoms in the primitive cell, and ended within 0.03 Å of the higher symmetry of space group C2/m.", "Learned potentials relaxed some other structures of this formula and put them higher, and DFT didn't calculate them, so one may still be lower."]}, "run_times": {"this_property": ["r²SCAN+SOC single point with band energies, 8 runs (16 atoms, 48 k-points): from 10 s (bands at 11 k-points) to 67 s (bands at 100 k-points) on 16 vCPUs, summing to 4.8 min.", "Gaussian-process model of a hybrid's correction to the bands, 3 runs: 1 to 2 s each on 4 vCPUs (Intel Xeon), summing to 5 s.", "HSE06+SOC single point with band energies, 3 runs (16 atoms, 20 k-points, light settings): from 60 s to 3.0 min (both of those: bands at 9 k-points) on 16 vCPUs, summing to 6.1 min.", "r²SCAN+SOC single point with band energies, 12 runs (16 atoms, 48 k-points): from 41 s to 8.7 min (both of those: bands at 94 k-points) on 16 vCPUs (Intel Xeon), summing to 23 min.", "BoltzTraP2, band interpolation and Boltzmann transport, 3 runs (16 atoms, 6 bands): from 23 s (1,042 irreducible k-points) to 30 s (1,570 irreducible k-points) on 4 vCPUs (AMD EPYC), summing to 83 s.", "BoltzTraP2, band interpolation and search for valleys (16 atoms, 6 bands, 447 irreducible k-points): 8 s on 4 vCPUs (AMD EPYC).", "Together these used 9.0 vCPU-hours."]}}